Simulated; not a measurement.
{"formula": "AgI", "space_group": "P6_3mc", "property": "the elastic constants, and the bulk, shear and Young's moduli", "method": {"name": "small strains, starting from the crystal as relaxed in BEEF-vdW", "program": "VASP 6.6.1", "run_in": "BEEF-vdW", "as_run": ["VASP strained the relaxed crystal, in BEEF-vdW."], "in_general": "The cell is strained slightly along each independent direction, its atoms are relaxed, and the elastic constants are read from the stresses, in the ground state's own method and magnetic order. The moduli are Hill's means for a dense polycrystal at 0 K. They say how a perfect crystal gives at first, and nothing of when it yields or breaks. Our DFT code, VASP or ABINIT gives the forces and stresses, and our own scripts fit the constants to them. Outside our DFT code they also relax the atoms, and they correct VASP's stress for its cutoff."}, "notes": ["VASP strained the relaxed crystal, in BEEF-vdW."], "values": {"bulk_modulus_in_GPa": 21, "shear_modulus_in_GPa": 5, "Young's_modulus_in_GPa": 13}, "structure": {"cell": {"a": 4.759, "c": 7.826}, "sites": [["Ag", "2b", "1/3", "2/3", 0], ["I", "2b", "1/3", "2/3", 0.3731]], "relaxed_in": "BEEF-vdW", "starting_structure": "a measured one from the Crystallography Open Database"}, "notes_on_the_results": {"notes": ["Elastic constants in GPa (atoms relaxed under strains of about 1%, x along a and y in the plane of a and b): C₁₁ = 27.9, C₁₂ = 18.9, C₁₃ = 16.4, C₃₃ = 31.6, C₄₄ = 3.9.", "A polycrystal, by Hill's mean: bulk modulus 21.2 GPa, shear modulus 4.7 GPa, Young's modulus 13.2 GPa, Poisson's ratio 0.40."]}, "run_times": {"this_calculation": ["The learned potential PET-OMat, finite-difference Hessian to precondition DFT's relaxation, 5 runs (4 atoms): 9 s each on 4 vCPUs (Intel Xeon), summing to 45 s.", "VASP, BEEF-vdW relaxation in a fixed cell for the elastic constants, 5 runs (4 atoms, 144 k-points): from 60 s (2 steps) to 3.3 min (3 steps) on 16 vCPUs, summing to 9.8 min.", "Together these used 2.7 vCPU-hours."]}}